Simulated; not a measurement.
{"formula": "CuBSeS", "space_group": "Cc", "property": "point defect", "of": {"defect": "Se on B's site"}, "method": {"name": "r²SCAN supercell at one k-point, searched from several starting structures in PBEsol, corrected for its size, and set against HSE06's band edges", "program": "VASP 6.6.1, with our DFT code for the band edges and the permittivity, and pydefect 0.10.1 for the correction"}, "notes": ["Charges from +3 to −3 were calculated, in a supercell of 64 atoms whose images lie 10.3 Å apart. There, at one mean-value k-point, away from Γ, VASP relaxed 26 defect structures with PBEsol, and then, with r²SCAN, the best at each charge that the defect held. A relaxation stops, often at its first step in the second functional, once it is predicted to gain under 4 meV more in the first or 8 meV in the second, and that gain is counted. One that runs out of steps may have up to 50 meV left. The size correction (after Kumagai and Oba) uses a static permittivity of 9.3 to 9.8 by axis.", "Only the nearest neighbours are listed, so longer bonds may be left out.", "The remaining notes are on the crystal's structure and ground state.", "r²SCAN puts Cu's and Ag's filled d levels too high, so such a compound's gap is typically 0.6 to 1.1 eV too narrow, and can close."], "caution": "Some of these results are doubtful; see the notes after them.", "values": {"host_band_gap_eV": 2.37, "stable_charges": null, "transition_levels": [{"charges": "+1/0", "above_valence_band_eV": null, "below_conduction_band_eV": null}, {"charges": "0/-1", "above_valence_band_eV": null, "below_conduction_band_eV": null}, {"charges": "-1/-2", "above_valence_band_eV": 1.92, "below_conduction_band_eV": 0.46}], "formation_energy_with_fermi_level_at_valence_band_top_eV": {"+1": null, "0": 3.33, "-1": 4.43, "-2": 6.35, "-3": 8.73}, "formation_energy_with_fermi_level_in_mid_gap_eV": 3.24, "growth_for_these_energies": {"favours_the_defect": "most", "chemical_potentials_from_elements_at_0_K_eV": {"Se": -0.17, "B": -0.38}, "in_equilibrium_with": ["the phases into which the crystal would decompose, in its place", "solid BS from our own calculations", "solid CuBS₂ from the Materials Project", "solid Cu₃BSe₄ from Alexandria", "solid B₂S₃ from our own calculations"]}, "opposite_growth": {"chemical_potentials_from_elements_at_0_K_eV": {"Se": -0.25, "B": -0.3}, "in_equilibrium_with": ["the phases into which the crystal would decompose, in its place", "solid BS from our own calculations", "solid CuBS₂ from the Materials Project", "solid Cu₃BSe₄ from Alexandria", "solid CuB₄S₂ from our own calculations"], "adds_to_formation_energy_eV": 0.15}, "unpaired_electrons": {"+1": 0, "0": 1, "-1": 0, "-2": 1}}, "structure": {"cell": {"a": 7.272, "b": 7.272, "c": 5.846, "beta": 127.08}, "sites": [["Cu", "4a", 0, 0.137, 0], ["B", "4a", 0.0228, 0.385, 0.5011], ["Se", "4a", 0.165, 0.1479, 0.7502], ["S", "4a", 0.1161, 0.4019, 0.2516]], "relaxed_in": "r²SCAN", "starting_structure": "a calculated one from the Open Quantum Materials Database"}, "ground_state": {"method": "r²SCAN", "program": "our DFT code", "energy_above_hull_meV_per_atom": 35, "magnetic_order": "none"}, "notes_on_the_results": {"notes": ["Aligned by the mean electrostatic potential, HSE06's valence-band top lies 0.62 eV below r²SCAN's, and its conduction-band bottom 0.09 eV above r²SCAN's, whose gap is 1.66 eV with the supercell's settings. Unless it is said below, a deep level stays put while those edges move, so its depth changes by that edge's shift.", "At a charge of +1, it has 2 S at 2.32 to 2.34 Å and 2 Se at 2.52 to 2.71 Å, where B had 2 S at 1.95 Å and 2 Se at 2.09 Å, and lies 0.6 Å off the site. At a charge of 0, with one unpaired electron and 49% of the atoms' spin on two Se, it has 2 S at 2.33 Å and 2 Se at 2.50 to 2.89 Å, where B had 2 S at 1.95 Å and 2 Se at 2.09 Å, and lies 0.7 Å off the site. At a charge of −1, it has 2 S at 2.32 to 2.38 Å and 1 Se at 2.44 Å, where B had 2 S at 1.95 Å and 2 Se at 2.09 Å (of which 1 Se is now 3.01 Å away), and lies 0.9 Å off the site, and 2 S atoms have moved 0.7 to 0.8 Å away from the defect's site. At a charge of −2, with one unpaired electron and 54% of the atoms' spin on two Se, it has 2 S at 2.22 to 2.47 Å, 2 Cu at 2.61 to 2.67 Å and 1 Se at 2.85 Å, where B had 2 S at 1.95 Å and 2 Se at 2.09 Å (of which 1 Se is now 3.01 Å away), and lies 1.1 Å off the site, and one S atom has moved 1.0 Å away from the defect's site.", "These energies put the crystal 35 meV per atom above its competing phases of other formulas, so it is taken as level with them, which narrows the chemical potentials' range or fixes them.", "The following capture's numbers are only for information, and aren't settled, since its level isn't. At a charge of 0 the defect can capture an electron from the conduction-band bottom, which frees 1.28 eV. The atoms then move, by 10.2 amu^½ Å in mass-weighted distance, and give 0.35 eV to phonons, so the emission peaks at 0.92 eV. Of that relaxation, 0.02 eV is the correction for the cell's size, mostly for the ions' polarisation beyond it. The motion and its forces are only those within the cell. By the forces that set off that motion, the phonons' mean energy is 24 meV. That makes the band 0.22 eV wide at half its height in the cold, and 0.33 eV at 300 K. The classical barrier to capture and the Huang–Rhys factor are too sensitive to the small forces that were left on the initial structure to be given. Any error in HSE06's gap passes into these energies. Stiff modes rule the phonons' mean energy, and far softer ones the atoms' motion, so a Huang–Rhys factor made from that energy couldn't be trusted. In our tests in GaN, this method's emission peaks were 0.15 to 0.9 eV too low.", "This method gives each carrier all of its band edge's move from r²SCAN to HSE06, or none of it, though a carrier may really take a part. Carriers that several atoms near the defect share are given none, which may leave the calculated state too low at a charge of +1 and 0. So the energy at a charge of +1 turns on that, and isn't settled. That leaves the list of stable charges and the levels (+1/0) and (0/−1) unsettled.", "These further numbers aren't settled. At a charge of 0 the search for a trapped hole found one that is bound by 0.73 eV, but only 23% of it lies on its leading atom. The distortion that traps the hole costs 0.16 eV, so that its light would peak at 1.48 eV.", "These numbers aren't settled, and are only for information. The charges that came out stable are +1, 0, −1 and −2. With the Fermi level at the valence-band top, the formation energy came out at 2.68 eV at a charge of +1. Counted from the valence-band top, the runs put the level (+1/0) at 0.65 eV and the level (0/−1) at 1.09 eV.", "The supercell's shape and volume were held, and the strain around this Se reaches its images, so the formation energies may be too high or too low."], "on_the_method": {"known_error": "This sort of defect wasn't checked systematically, but donors' levels deeper than 0.1 eV were 0.4 eV from measured ones on average, and anion vacancies' 0.6 eV; formation energies were 0.5 eV off for Schottky and Frenkel pairs, nearly all in halides, and a like calculation of neutral oxygen vacancies was 0.8 eV off."}}, "run_times": {"this_property": ["Our DFT code, r²SCAN single point (8 atoms, 75 k-points): 12 s on 4 vCPUs (AMD EPYC).", "Our DFT code, HSE06 single point with band energies (8 atoms, 75 k-points, bands at 2 k-points): 49 s on 16 vCPUs (AMD EPYC).", "Our DFT code, r²SCAN single point with band energies (8 atoms, 150 k-points, bands at 4 k-points): 15 s on 4 vCPUs (AMD EPYC).", "Our DFT code, r²SCAN DFPT Γ-point phonons, permittivity and Born charges with their ground state (8 atoms, 120 k-points, further k-points of its own for the field's response): 44 s on 16 vCPUs (AMD EPYC).", "pydefect, finite-size charge corrections, 37 runs: 2 to 4 s each on 4 vCPUs, summing to 87 s.", "Its runs, timed or not, include those on the perfect crystal, and any on an element, but not those behind its hull of competing phases."]}}